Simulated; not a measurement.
{"material": "amorphous Zr₀.₈Ta₀.₂O₂.₁ on GaN", "family": "amorphous insulators on GaN and silicon carbide", "design": {"channel": "GaN", "host": "Zr", "guest": "Ta", "share": 0.2, "nitrogen": 0}, "what": "band alignment of amorphous Zr₀.₈Ta₀.₂O₂.₁ on GaN(0001)", "method": "The line-up is the mean of 10 stacks in r²SCAN, and the insulator's edges are the median of 6 vibrating cells in dielectric-dependent PBE0. All were quenched with the learned potential PET-MAD. The channel's edges are HSE06's, with spin–orbit coupling. The code is our DFT code, but for the channel's lattice and spin–orbit shift and the permittivity, which are VASP's. The interfaces are abrupt, with no interlayer. A stack has a gap if r²SCAN gives it over 0.3 eV at its one k-point. The others are averaged in, and the barriers are unsound if they are the majority. The optical permittivity is from r²SCAN in VASP.", "check_against_measurements": {"summary": "Barriers for holes were compared with 18 photoemission values from three groups, mostly of simple oxides on GaN. A change of insulator within one group's values was 0.63 eV off, against 1.03 eV for predicting no change, but among the metal oxides alone it was hardly better than predicting no change. Barriers for electrons failed the same check (1.6 eV off, no better than no change), and oxynitrides, the interface's own dipole and the other properties are unchecked.", "properties": {"barrier for holes": {"bar": "missed, with an error in a change of 0.63 eV, where 0.5 was allowed and predicting no change gives 1.03", "least_change_taken_as_resolved": "0.65 eV"}}, "failed": {"barrier for electrons": "an error in a change of 1.63 eV, against a bar of 0.50 and 1.60 for predicting no change"}}, "known_limit": "Against 12 measured cases on GaN and SiC, ten of this method's conduction edges were within about 0.8 eV, as often high as low. MgO's was about 3 eV too low, and that of an oxide of Al and Ti 1.5 eV too high. So a change in the barrier for electrons between insulators was no better than predicting none.", "caveats": ["By our own rule, a cell is partly crystallised if its cations' strongest Bragg peak is over half a perfect crystal's. Glassy ones have 0.15 to 0.4 of it, and some lie between.", "The hybrid's gaps of these glasses can miss those of real films by about 2 eV either way. Silica's is 9.9 eV against a measured 8.9 (Afanas'ev and Stesmans, 2000), and MgO's barriers on GaN are 2.3 eV for holes and 0.1 for electrons, against a measured 1.2 and 2.8 (Supardan and colleagues, 2019)."], "against_photoemission": "This very pair wasn't compared. In the check's ZrO₂ on GaN, the insulator's conduction edge over the channel's valence edge is 0.32 eV below one group's measured value, and the barrier for holes is 0.75 eV above one group's measured value. This design may miss by another amount.", "percent_of_stacks_with_a_gap": 100.0, "channel_gap_ev": 3.154, "values": {"electron_barrier_ev": 1.347, "hole_barrier_ev": 1.047, "insulator_gap_ev": 5.548, "density_g_cm3": 5.717, "optical_permittivity": 4.377}, "standard_errors_of_sampling": {"electron_barrier_ev": 0.096, "hole_barrier_ev": 0.073, "insulator_gap_ev": 0.116, "density_g_cm3": 0.046, "optical_permittivity": 0.037}, "partly_crystallised_but_counted_with_the_rest": {"stacks": "1 of 10", "cells_of_the_glass": "0 of 6"}, "definitions": "The barrier for holes is the channel's valence edge less the insulator's, and that for electrons is the insulator's conduction edge less the channel's. By our own rule, the glass's valence edge passes over one filled level for every 20 anions, which in oxides usually puts it 0.2 to 0.7 eV under the highest, and with nitrogen can put it further. Its conduction edge passes over up to as many empty levels that are spread over fewer than ten atoms.", "run_times": ["r²SCAN and HSE06 on the channel's crystal in our DFT code (4 atoms): 11 s on 16 vCPUs (Intel Xeon).", "melt, quench and vibrations of the glass with PET-MAD, 6 runs (93 atoms): 1,764 to 1,951 s each on 4 vCPUs (AMD EPYC).", "r²SCAN relaxation of the glass in our DFT code, 6 runs (93 atoms): 109 to 373 s each on 16 vCPUs (AMD EPYC, Intel Xeon).", "levels of the glass in our DFT code, once with HSE06 and twice with dielectric-dependent PBE0, 6 runs (93 atoms): 173 to 375 s each on 16 vCPUs (AMD EPYC).", "melt and quench of the insulator on the channel with PET-MAD, 10 runs (270 atoms): 795 to 1,571 s each on 16 vCPUs (AMD EPYC, Intel Xeon).", "r²SCAN relaxation of the stack in our DFT code, 10 runs (360 atoms): 371 to 1,158 s each on 16 vCPUs (AMD EPYC, Intel Xeon)."]}